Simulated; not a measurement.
{"formula": "Mg11Cu4In9", "space_group": "Cmmm", "property": "core-level shift in X-ray photoemission", "of": {"line": "Cu 2p", "reference": "copper, in space group 225"}, "method": {"name": "r²SCAN without spin–orbit coupling, with a core electron lifted to the Fermi level on one atom in a supercell of 72 atoms, and the valence electrons relaxed (ΔSCF). Our own script subtracts the reference crystal's result", "program": "VASP 6.6.1", "known_error": "In our tests on 43 lines of metals it missed the measured shifts by 0.3 eV on average, and Pd's and Pt's in intermetallics were about 0.6 too high."}, "notes": ["A positive shift is a higher binding energy than the reference's. The initial-state part is from the level's depth in the ground state, and the screening part is positive where the hole is screened less well than in the reference. Satellites, vibrations and surfaces are left out.", "The level's depth is from the crystal's own cell, and the screening part from two runs of the supercell with the same settings, with the hole and without. There the hole's atom is a species of its own, and the others may have softer PAW files.", "The reference was calculated at its measured structure."], "values": {"binding_energy_from_the_fermi_level_eV": 933.4, "binding_energy_shift_eV": 0.7, "initial_state_part_eV": 0.5, "screening_part_eV": 0.2, "counted_from": "the Fermi level", "reference_counted_from": "the Fermi level"}, "structure": {"cell": {"a": 13.485, "b": 20.123, "c": 3.604}, "sites": [["Mg", "2a", 0, 0, 0], ["Mg", "4g", 0.3132, 0, 0], ["Mg", "4i", 0, 0.158, 0], ["Mg", "4i", 0, 0.3745, 0], ["Mg", "8p", 0.2458, 0.1705, 0], ["Cu", "8q", 0.1488, 0.4001, 0.5], ["In", "2c", 0.5, 0, 0.5], ["In", "8q", 0.1102, 0.262, 0.5], ["In", "8q", 0.1469, 0.0746, 0.5]], "relaxed_in": "r²SCAN", "starting_structure": "a calculated one from the Alexandria database"}, "ground_state": {"method": "r²SCAN", "program": "our DFT code", "energy_above_hull_meV_per_atom": 25, "magnetic_order": "none"}, "run_times": {"this_property": ["VASP, r²SCAN ground state with its core levels, 2 runs: 18 s (1 atom, 26×26×26 k-mesh) and 14 min (24 atoms, 192 k-points) on 16 vCPUs (AMD EPYC).", "VASP, r²SCAN ΔSCF core-level binding energy from a ground state and a core-hole run, 2 runs: 3.9 min (27 atoms, 4×4×4 k-mesh) and 14 min (72 atoms, 3×3×3 k-mesh) on 16 vCPUs (AMD EPYC).", "Together these used 8.6 vCPU-hours.", "Its runs, timed or not, include those on its reference."]}}